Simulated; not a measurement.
{"formula": "Sc3GaN", "space_group": "Cmcm", "property": "orbital make-up of the electronic states", "method": {"name": "r²SCAN, with Löwdin's projections of the states", "program": "our DFT code", "known_error": "In our tests on 61 crystals, our DFT code and VASP agreed within 0.05 eV on a centre and 1 point on a share nine times in ten, but another choice of orbitals often changes a share by 10 to 60% of itself, and typically moves a centre by 0.1 eV, or by 0.3 for an early metal's d and 0.7 for a metal's p."}, "notes": ["Our DFT code projects the states on free atoms' orbitals, made orthogonal by Löwdin's method, and our own script averages over energy, so counts and shares are approximate.", "A shell's centre is the mean energy of the middle 80% of its filled states, over all its element's atoms, and its marks are the means around their 10% and 90% points. Its count includes its share of the bonds, so a formally empty shell has one too.", "What a shell has below the lowest energy that is counted, as in the 2s bands of N, O and F, is left out, so its count can be short.", "Energies are from the Fermi level, and states are counted down to −12 eV, or −17 for Ga 4s. A shell may have gaps between its marks, so its centre is a mean and needn't be a level. Weight in a distant band can pull a mark far out, and the centre too.", "Densities of states are of both spins, and are converged to about 5%, except beside narrow peaks and in dips. Those at the Fermi level are averaged over about 0.1 eV, so beside a steep edge they take in its tail.", "The rest of the states lies in shells that aren't named, such as most elements' outer s, or in no orbital, as between the atoms. Most metals' empty p shells aren't projected on, so their neighbours' counts and shares take in part of that weight.", "The d shell of Sc is wide enough to take in part of the neighbours' states, so its weight in the filled states and at the Fermi level can be too high."], "caution": "The crystal's structure or ground state is in some doubt; see the notes after the results.", "values": {"filled_shells": {"Sc 3d": {"electrons_per_atom": 1.7, "centre_eV": -1.96, "lower_mark_eV": -4.8, "upper_mark_eV": -0.3}, "Ga 4s": {"electrons_per_atom": 1.3, "centre_eV": -6.31, "lower_mark_eV": -7.5, "upper_mark_eV": -3.8}, "Ga 4p": {"electrons_per_atom": 2.8, "centre_eV": -1.71, "lower_mark_eV": -4.2, "upper_mark_eV": -0.7}, "N 2p": {"electrons_per_atom": 4.2, "centre_eV": -4.1, "lower_mark_eV": -4.8, "upper_mark_eV": -2.9}}, "states_at_the_fermi_level_per_eV_per_atom": 0.42, "mean_states_per_eV_per_atom_in_ranges_from_the_fermi_level": {"−1.5 to 0 eV": 0.59, "−0.3 to 0 eV": 0.37, "0 to 0.3 eV": 0.49, "0 to 1.5 eV": 0.61}, "shares_at_the_fermi_level_percent": {"Sc 3d": 87, "Ga 4p": 6, "N 2p": 1, "the rest": 6}, "states_at_the_fermi_level_per_eV_per_atom_of_its_element": {"Sc 3d": 0.61, "Ga 4s": 0.009, "Ga 4p": 0.12, "N 2p": 0.022}}, "structure": {"cell": {"a": 3.313, "b": 11.6, "c": 8.815}, "sites": [["Sc", "4c", 0, 0.0427, 0.25], ["Sc", "8f", 0, 0.3752, 0.0438], ["Ga", "4c", 0, 0.7449, 0.25], ["N", "4a", 0, 0, 0]], "relaxed_in": "r²SCAN", "starting_structure": "a calculated one from the Alexandria database"}, "ground_state": {"method": "r²SCAN", "program": "our DFT code", "energy_above_hull_meV_per_atom": 87, "magnetic_order": "antiferromagnetic"}, "notes_on_the_results": {"notes": ["Within 1.5 eV of the Fermi level the density of states, per eV and atom and averaged over about 0.1 eV, is highest (0.82) at −0.55 eV. It stays above half of that from −2.03 to −0.23 eV, which reaches beyond those 1.5 eV. Within 1.5 eV of the Fermi level it is lowest (0.31) at −0.15 eV.", "The remaining notes are on the crystal's structure and ground state.", "The crystal lies 87 meV per atom above another structure of this formula, one built by analogy with a form of Sc₃InN, in space group Pm-3m.", "Only some starts reach its moments, and DFT often gives such a metal moments that the real one lacks, so this one's may not be real."]}, "run_times": {"this_property": ["Our DFT code, r²SCAN single point with density of states (20 atoms, 132 k-points, 960-point k-mesh for the density of states, spin-polarised): 2.6 min on 16 vCPUs (AMD EPYC)."]}}